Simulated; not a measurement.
{"formula": "GeMoO4", "space_group": "I4_1md", "property": "relaxed structure and formation energy", "method": {"name": "r²SCAN", "program": "dft", "known_error": "On oxides and halides in our tests, it missed measured formation enthalpies by 0.07 eV per atom and volumes by 1% on average. Its competing phases and elements may have used any of our builds. Put on one zero, their energies agreed within 0.13 meV per atom in nine of ten, but about one magnetic run in fifty ended in another state."}, "notes": ["A learned potential took the relaxation's first steps, and DFT finished it. No distortion of lower symmetry was looked for, except any that an order of spins or orbitals brings, so the crystal may be unstable against one.", "The hull is built from a list of measured and predicted phases of these elements, in the same method. Most of those were relaxed by a learned potential and then loosely by DFT, which in a few left the potential's cell as it was.", "In our tests the cohesive energies of 22 transition metals missed by 0.4 eV per atom on average, and a compound carries its elements' errors in proportion.", "The states at the Fermi level are averaged over about 0.1 eV.", "A label such as O1 counts that element's sites, in the structure's order.", "Our list of phases has no other structure of this formula, so none was compared.", "Without a U, r²SCAN can turn an insulating oxide or halide with moments into a metal.", "r²SCAN can give a metal moments that are too large, or that the real one lacks, and can choose the wrong order."], "values": {"formation_energy_eV_per_atom": -1.881, "energy_above_hull_meV_per_atom": 83, "cohesive_energy_eV_per_atom": 5.36, "band_gap_eV": 0.0, "states_at_fermi_level_per_eV_per_atom": 0.13, "unenhanced_sommerfeld_coefficient_mJ_per_K2_per_mol_of_atoms": 0.3, "density_g_per_cm3": 6.19, "volume_Å3_per_atom": 10.39, "magnetic_order": "ferromagnetic", "kind_of_order_is_decided_in_this_method": true, "net_moment_μB_per_formula_unit": 2.0, "dimensions_of_bonding": 3, "is_polar": true, "nearest_neighbours_Å": {"Ge–O": 1.9, "Mo–O": 1.97}, "neighbours": {"Ge": "6 O (4 at 1.90 and 2 at 1.95 Å) [GeO₆ octahedron, angles 81 to 98°]", "Mo": "6 O (2 at 1.97, 2 at 2.01 and 2 at 2.06 Å) [MoO₆ octahedron, angles 75 to 105°]", "O1": "2 Ge at 1.90 and 1.95 Å and 1 Mo at 2.06 Å", "O2": "1 Ge at 1.90 Å and 2 Mo at 1.97 and 2.01 Å"}, "shortest_distances_of_other_pairs_Å": {"Ge–Mo": 3.03, "Ge–Ge": 3.54, "Mo–Mo": 3.54}, "lowest_mixture_of_other_formulas": [{"formula": "GeO2", "space_group": "P4_2/mnm", "share_of_atoms": 0.5, "formation_energy_eV_per_atom": -1.818, "structure_is_from": "the Materials Project"}, {"formula": "MoO2", "space_group": "P2_1/c", "share_of_atoms": 0.5, "formation_energy_eV_per_atom": -2.11, "structure_is_from": "the Materials Project"}], "energy_above_that_mixture_meV_per_atom": 83}, "structure": {"cell": {"a": 6.395, "c": 6.098}, "sites": [["Ge", "4a", 0, 0, 0], ["Mo", "4a", 0, 0, 0.4977], ["O", "8b", 0, 0.3047, 0.016], ["O", "8b", 0, 0.3077, 0.4873]], "relaxed_in": "r²SCAN", "before_relaxation": {"source": "a calculated one from the Alexandria database", "space_group": "I4_1md", "cell": {"a": 6.518, "c": 6.2}, "sites": [["Ge", "4a", 0, 0, 0], ["Mo", "4a", 0, 0, 0.4976], ["O", "8b", 0, 0.3051, 0.0158], ["O", "8b", 0, 0.3071, 0.4843]]}}, "notes_on_the_results": {"notes": ["Through its 6 O, Ge shares edges with 2 Mo, and corners with 4 Ge (Ge–O–Ge 134°) and 4 Mo. Through its 6 O, Mo shares edges with 2 Ge, and corners with 4 Ge and 4 Mo (Mo–O–Mo 126°).", "The formation energy is relative to diamond Ge, bcc Mo and O₂ molecules.", "It has no gap, as the valence and conduction bands overlap, by at least 0.48 eV."]}, "run_times": {"relaxation_and_ground_state": ["The learned potential PET-MAD, first guess at the structure, which DFT may not use (12 atoms): 9 s on 4 vCPUs (Intel Xeon).", "r²SCAN single point, 7 runs (spin-polarised): from 7 s (12 atoms, 72 k-points) to 1.9 min (24 atoms, 108 k-points, light settings) on 4 vCPUs, summing to 5.8 min.", "r²SCAN single point (48 atoms, 64 k-points, spin-polarised, light settings): 46 s on 16 vCPUs (Intel Xeon).", "r²SCAN single point (24 atoms, 384 k-points, spin-polarised): 5 s on one H100 GPU.", "r²SCAN relaxation (12 atoms, 7×7×7 k-mesh, spin-polarised, 6 steps): 63 s on 4 vCPUs (Intel Xeon Platinum 8259CL).", "r²SCAN relaxation (24 atoms, 144 k-points, spin-polarised, 6 steps): 5 s on one H100 GPU.", "r²SCAN relaxation (12 atoms, 7×7×7 k-mesh, 9 steps): 15 s on 16 vCPUs (AMD EPYC).", "r²SCAN single point, 2 runs (12 atoms, 6×6×6 k-mesh, light settings): 11 s and 19 s (spin-polarised) on 4 vCPUs (AMD EPYC).", "r²SCAN single point, 2 runs (24 atoms, 108 k-points, spin-polarised, light settings): 12 to 13 s each on 16 vCPUs (AMD EPYC).", "r²SCAN relaxation (24 atoms, 144 k-points, spin-polarised, 7 steps): 40 s on 16 vCPUs (AMD EPYC).", "r²SCAN single point with band energies (12 atoms, 768 k-points, bands at 163 k-points, spin-polarised): 39 s on 4 vCPUs (AMD EPYC 9R45).", "r²SCAN single point with band energies (12 atoms, 768 k-points, bands at 570 k-points, spin-polarised): 4 s on one H100 GPU.", "r²SCAN single point with band energies (12 atoms, 768 k-points, bands at 16 k-points, spin-polarised): 14 s on 16 vCPUs (AMD EPYC).", "Together these used 70 vCPU-minutes and 14 s of an H100."]}}